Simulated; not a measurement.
{"formula": "Na2AgPaTe4", "space_group": "P2/m", "property": "relaxed structure and formation energy", "method": {"name": "r²SCAN+rVV10", "program": "dft", "known_error": "On compounds of Pa to Cm in our tests, with or without rVV10, it missed over 50 measured formation enthalpies by 0.07 to 0.08 eV per atom and 147 volumes by 2.2% on average. Its competing phases and elements may have used any of our builds. Put on one zero, their energies agreed within 0.13 meV per atom in nine of ten, but about one magnetic run in fifty ended in another state."}, "notes": ["A learned potential took the relaxation's first steps, and DFT finished it. No distortion of lower symmetry was looked for, except any that an order of spins or orbitals brings, so the crystal may be unstable against one.", "The values with spin–orbit coupling rest on a further run, with no atom moved. All the others leave it out. With Pa to Cm we haven't tested the coupling's effect on the formation energy against measurement, and it can differ much between functionals and between programs.", "The hull is built from a list of measured and predicted phases of these elements, in the same method. Most of those were relaxed by a learned potential and then loosely by DFT, which in a few left the potential's cell as it was.", "In our tests the cohesive energies of 22 transition metals missed by 0.4 eV per atom on average, and a compound carries its elements' errors in proportion.", "In our tests the cohesive energies of Th to Cm missed by up to 1 eV per atom.", "A label such as Na1 counts that element's sites, in the structure's order.", "The formation energy is relative to bcc Na, fcc Ag, tetragonal Pa and trigonal Te.", "Our list of phases has no other structure of this formula, so none was compared.", "Few compounds of Pa have been made, so a missing competing phase is likelier than usual.", "Protactinium has no stable isotope, so this crystal is radioactive.", "Its two gaps alone don't show whether spin–orbit coupling has inverted the bands.", "r²SCAN+rVV10 puts Cu's and Ag's filled d levels too high, so such a compound's gap is typically 0.6 to 1.1 eV too narrow, and can close.", "With spin–orbit coupling a gap in r²SCAN+rVV10 is usually too narrow, unless the bands are inverted, so it needn't be nearer the real one than the gap without."], "caution": "Some of these results are doubtful; see the notes after them.", "values": {"formation_energy_eV_per_atom": -0.843, "energy_above_hull_meV_per_atom": 64, "cohesive_energy_eV_per_atom": 3.63, "band_gap_eV": 0.31, "gap_is_direct": false, "least_direct_gap_eV": 0.33, "density_g_per_cm3": 6.19, "volume_Å3_per_atom": 30.03, "magnetic_order": "none", "formation_energy_with_spin_orbit_eV_per_atom": -0.851, "band_gap_with_spin_orbit_eV": 0.14, "least_direct_gap_with_spin_orbit_eV": 0.18, "dimensions_of_bonding": 3, "is_polar": false, "nearest_neighbours_Å": {"Pa–Te": 2.95, "Ag–Te": 3.04, "Na–Te": 3.13}, "neighbours": {"Na1": "6 Te (4 at 3.20 and 2 at 3.22 Å) [NaTe₆ octahedron, angles 85 to 95°]", "Na2": "6 Te (2 at 3.13 and 4 at 3.22 Å) [NaTe₆ octahedron, angles 84 to 96°]", "Ag": "6 Te at 3.04 Å [AgTe₆ octahedron, angles 86 to 94°]", "Pa": "6 Te (2 at 2.95 and 4 at 3.05 Å) [PaTe₆ octahedron, angles 87 to 93°]", "Te1": "1 Pa at 2.95 Å, 2 Ag at 3.04 Å and 3 Na at 3.22 Å", "Te2": "1 Ag at 3.04 Å, 2 Pa at 3.05 Å and 3 Na (1 at 3.13 and 2 at 3.20 Å)"}, "lowest_mixture_of_other_formulas": [{"formula": "Na3PaTe4", "space_group": "P2/c", "share_of_atoms": 0.571, "formation_energy_eV_per_atom": -1.119, "structure_is_from": "Alexandria"}, {"formula": "Ag7PaTe6", "space_group": "R3", "share_of_atoms": 0.25, "formation_energy_eV_per_atom": -0.318, "structure_is_from": "Alexandria"}, {"formula": "Na2PaTe3", "space_group": "C2/m", "share_of_atoms": 0.107, "formation_energy_eV_per_atom": -1.164, "structure_is_from": "Alexandria"}, {"formula": "PaTe3", "space_group": "P2_1/m", "share_of_atoms": 0.071, "formation_energy_eV_per_atom": -0.881, "structure_is_by_analogy": true}], "energy_above_that_mixture_meV_per_atom": 64}, "structure": {"cell": {"a": 7.335, "b": 4.441, "c": 7.801, "beta": 109.01}, "sites": [["Na", "1a", 0, 0, 0], ["Na", "1e", 0.5, 0.5, 0], ["Ag", "1f", 0, 0.5, 0.5], ["Pa", "1g", 0.5, 0, 0.5], ["Te", "2m", 0.2474, 0, 0.7262], ["Te", "2n", 0.2594, 0.5, 0.2652]], "relaxed_in": "r²SCAN+rVV10", "before_relaxation": {"source": "a calculated one from the Alexandria database", "space_group": "P2/m", "cell": {"a": 7.433, "b": 4.482, "c": 7.913, "beta": 109.14}, "sites": [["Na", "1a", 0, 0, 0], ["Na", "1e", 0.5, 0.5, 0], ["Ag", "1f", 0, 0.5, 0.5], ["Pa", "1g", 0.5, 0, 0.5], ["Te", "2m", 0.2457, 0, 0.721], ["Te", "2n", 0.264, 0.5, 0.2678]]}}, "notes_on_the_results": {"notes": ["With a gap as narrow as this crystal's, r²SCAN+rVV10 can put the wrong valley lowest, as it does in Ge.", "Through its 6 Te, Na1 shares edges with 6 Na, 4 Ag and 2 Pa, and corners with 6 Pa. Through its 6 Te, Na2 shares edges with 6 Na, 2 Ag and 4 Pa, and corners with 6 Ag. Through its 6 Te, Ag shares edges with 6 Na, 2 Ag and 4 Pa, and corners with 6 Na. Through its 6 Te, Pa shares edges with 6 Na, 4 Ag and 2 Pa, and corners with 6 Na.", "No lower state came from starting with parallel or opposed spins.", "The band gap is indirect, from Γ to the zone-boundary point k = (0.5, 0.5, −0.5). The least direct gap lies at the zone-boundary point k = (0.5, 0.5, −0.5). Here k is in the reciprocal axes of the conventional cell."]}, "run_times": {"relaxation_and_ground_state": ["The learned potential PET-MAD, first guess at the structure, which DFT may not use (8 atoms): 11 s on 4 vCPUs (AMD EPYC).", "r²SCAN+rVV10 single point, 11 runs (8 atoms): from 8 s (48 k-points, light settings) to 31 s (192 k-points) on 4 vCPUs (Intel Xeon), summing to 2.9 min.", "r²SCAN+rVV10 single point, 7 runs (16 atoms, spin-polarised, light settings): from 10 s to 16 s (both of those: 30 k-points) on 16 vCPUs (Intel Xeon), summing to 93 s.", "r²SCAN+rVV10 relaxation (8 atoms, 80 k-points, 9 steps): 17 s on 16 vCPUs (Intel Xeon).", "r²SCAN+rVV10 single point with band energies (8 atoms, 96 k-points, bands at 145 k-points): 11 s on 16 vCPUs (Intel Xeon).", "r²SCAN+rVV10 single point with band energies (8 atoms, 96 k-points, bands at 10 k-points): 15 s on 4 vCPUs (Intel Xeon).", "r²SCAN+rVV10+SOC single point with band energies, 2 runs (8 atoms, 54 k-points): 11 s (with a search for the band edges over many further k-points) and 18 s (bands at 12 k-points) on 16 vCPUs (Intel Xeon).", "Together these used 53 vCPU-minutes."]}}